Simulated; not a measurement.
{"formula": "YMoN3", "space_group": "Cmcm", "property": "lattice thermal conductivity", "of": {"temperature_K": 600}, "method": {"name": "the phonons' Boltzmann equation with three-phonon, four-phonon and isotope scattering, and wave-like tunnelling between branches, on forces from r²SCAN", "program": "The DFT code, phono3py 4.13 and FourPhonon 1.3, with our own scripts for the force constants", "known_error": "In our test of r²SCAN near 300 K on 44 crystals that are bonded in three dimensions, it lay typically 13% above single crystals' measured values and 50% above polycrystals', and one in ten was off by a factor of 2."}, "notes": ["The crystal is taken as perfectly ordered, and any mixing of its elements on one kind of site, as in a solid solution, would usually lower the conductivity, and greatly if their masses differ widely.", "The conductivity is a mean over directions, for the perfect lattice as it is at 0 K, whether or not that survives to this temperature.", "The force constants were fitted to the forces in 128 randomly displaced supercells, with Born charges found by perturbation theory with r²SCAN.", "The strongest bonds set the cubic forces' share, which says little of a loosely held atom.", "The carriers' medians are weighted by the heat that each mode carries, and that of the free path needn't be the product of the other two. These medians follow whichever modes still carry the heat, so more scattering can raise them.", "The carriers' speed along a direction is only its part that way, and the figures that name no direction are of the mean.", "Branches are counted from the lowest at each wavevector.", "The phonons' mesh has 810 wavevectors, and a listed mode's share of the heat is that of all its equivalent wavevectors together. The modes nearest Γ also stand for the longer waves that the mesh misses, so their shares, and those of the lowest frequencies, depend on the mesh.", "Tunnelling between branches is in the conductivity, and is left out of the shares of the heat and of the medians.", "An element's sites are numbered in the order in which the structure lists them.", "Wavevectors q are in the reciprocal axes of the conventional cell. After ≡ comes the shortest equivalent one."], "values": {"conductivity_W_per_m_K": 6.9, "conductivity_by_axis_W_per_m_K": {"a": 9.6, "b": 3.8, "c": 7.3}, "isotopically_pure_conductivity_W_per_m_K": 6.9, "conductivity_in_100_nm_grains_W_per_m_K": 5.1, "conductivity_by_axis_within_one_100_nm_grain_W_per_m_K": {"a": 7.2, "b": 2.6, "c": 5.5}, "frequency_below_which_heat_is_carried_in_100_nm_grains_cm-1": {"50%": 112, "90%": 515}, "percent_of_heat_by_the_lowest_three_branches_in_100_nm_grains": 52, "lattice_thermal_diffusivity_mm2_per_s": 2.5, "isochoric_heat_capacity_MJ_per_m3_K": 2.79, "heat_carriers": {"median_free_path_nm": 18, "median_speed_km_per_s": 3.4, "median_lifetime_ps": 4.8, "percent_of_heat_capacity_that_carries_half_the_heat": 1.4}, "heat_carriers_along_the_best_direction": {"median_speed_km_per_s": 2.9, "median_lifetime_ps": 4.4, "percent_of_heat_capacity_that_carries_half_the_heat": 1.2}, "heat_carriers_along_the_worst_direction": {"median_speed_km_per_s": 2.5, "median_lifetime_ps": 7.0, "percent_of_heat_capacity_that_carries_half_the_heat": 0.23}, "frequency_below_which_heat_is_carried_cm-1": {"50%": 87, "90%": 337}, "percent_of_heat_by_frequency_cm-1": {"0 to 100": 56, "100 to 200": 27, "200 to 300": 5, "300 to 400": 2, "400 to 500": 1, "500 to 600": 2, "600 to 700": 2, "over 700": 3}, "percent_of_heat_by_branch": {"1": 19, "2": 25, "3": 19, "4": 5, "5": 4, "6": 4, "7 to 30": 24}, "modes_that_carry_the_most_heat": [{"branch": 3, "at": "q = (1/15, 0, 0)", "equivalent_wavevectors": 2, "frequency_cm-1": 47, "speed_km_per_s": 7.1, "lifetime_ps": 30, "percent_of_heat": 2.9}, {"branch": 2, "at": "q = (0, 1/3, 0)", "equivalent_wavevectors": 2, "frequency_cm-1": 29, "speed_km_per_s": 3.3, "lifetime_ps": 94, "percent_of_heat": 2.8}, {"branch": 3, "at": "q = (0, 0, 1/9)", "equivalent_wavevectors": 2, "frequency_cm-1": 45, "speed_km_per_s": 7.1, "lifetime_ps": 30, "percent_of_heat": 2.7}, {"branch": 2, "at": "q = (1/15, 0, 1/9)", "equivalent_wavevectors": 4, "frequency_cm-1": 38, "speed_km_per_s": 4.1, "lifetime_ps": 46, "percent_of_heat": 2.6}, {"branch": 1, "at": "q = (1/15, 0, 0)", "equivalent_wavevectors": 2, "frequency_cm-1": 24, "speed_km_per_s": 3.8, "lifetime_ps": 84, "percent_of_heat": 2.3}, {"branch": 1, "at": "q = (0, 1/3, 1/9)", "equivalent_wavevectors": 4, "frequency_cm-1": 37, "speed_km_per_s": 3.5, "lifetime_ps": 40, "percent_of_heat": 2.0}, {"branch": 3, "at": "q = (1/15, 0, 1/9)", "equivalent_wavevectors": 4, "frequency_cm-1": 62, "speed_km_per_s": 6.6, "lifetime_ps": 13, "percent_of_heat": 1.9}, {"branch": 2, "at": "q = (0, 0, 1/9)", "equivalent_wavevectors": 2, "frequency_cm-1": 23, "speed_km_per_s": 3.7, "lifetime_ps": 67, "percent_of_heat": 1.7}], "heat_capacity_weighted_anharmonic_linewidth_percent_of_frequency": 3.1, "cubic_forces_at_classical_thermal_displacements_percent_of_harmonic": 18, "four_phonon_percent_of_heat_carrying_phonons_scattering": 7, "tunnelling_percent_of_conductivity": 6}, "structure": {"cell": {"a": 3.435, "b": 13.099, "c": 6.018}, "sites": [["Y", "4c", 0, 0.1839, 0.25], ["Mo", "4c", 0, 0.4283, 0.25], ["N", "4c", 0, 0.9964, 0.25], ["N", "8f", 0, 0.3401, 0.0191]], "relaxed_in": "r²SCAN", "starting_structure": "a calculated one from the Alexandria database"}, "ground_state": {"method": "r²SCAN", "program": "dft", "energy_above_hull_meV_per_atom": 16, "magnetic_order": "none"}, "notes_on_the_results": {"notes": ["The conductivity would be 7% higher without four-phonon scattering, and 1% lower in the relaxation-time approximation.", "Our own correction for the longest sound waves, which phono3py's mesh samples poorly, gives 11% of the conductivity.", "The grains' walls are taken to scatter every phonon. The conductivity in grains includes 0.39 W/(m K) of tunnelling, which was calculated again with the walls' scattering added to the modes' widths. The values by axis within one grain include tunnelling.", "Tunnelling isn't calculated again for the mean values without four-phonon scattering and with one isotope of each element, but is held at 0.39 W/(m K).", "By the fitted force constants, the lowest optical mode at Γ is 95 cm⁻¹, moving the atoms mostly along a, with 74% of its kinetic energy on Mo, 15% on N (11% on N1) and 12% on Y; and the lowest mode of the waves that double the cell, at the zone-boundary point q = (1, 0, 0) ≡ (0, 1, 0), is 72 cm⁻¹, moving the atoms mostly along a, with 47% of its kinetic energy on Mo, 37% on Y and 16% on N (10% on N2). A mode can be low because its atoms are heavy, so these shares needn't show which atom is held most loosely.", "A separate calculation of its harmonic spectrum, by frozen waves, found no imaginary mode at its own wavevectors.", "The remaining notes are on the crystal's structure and ground state.", "The crystal lies 16 meV per atom above another structure of this formula, one from the Materials Project in space group C2/c.", "At its size, the gap in r²SCAN is typically 20 to 40% too narrow, by our tests, and can be under half the real one."]}, "run_times": {"this_property": ["Drawing of randomly displaced supercells: 2 s on 4 vCPUs (AMD EPYC).", "r²SCAN single point, 66 runs: from 12 s (30 atoms, 12 k-points) to 25 s (40 atoms, 12 k-points) on 4 vCPUs (AMD EPYC), summing to 21 min.", "r²SCAN single point, 66 runs: from 5 s (50 atoms, 9 k-points) to 17 s (50 atoms, 3×3×3 k-mesh) on 16 vCPUs (AMD EPYC), summing to 10 min.", "r²SCAN DFPT permittivity and Born charges with their ground state (10 atoms, 162 k-points, further k-points of its own for the field's response): 20 s on 16 vCPUs (AMD EPYC).", "phono3py and FourPhonon, phonon Boltzmann transport with three-phonon scattering and randomly sampled four-phonon processes, after a fit of force constants to given forces (10 atoms, 810 three-phonon q-points): 2.7 min on 16 vCPUs (AMD EPYC).", "Together these used 5.0 vCPU-hours."]}}